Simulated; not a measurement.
{"formula": "NaGa4I5", "space_group": "I4/m", "property": "relaxed structure and formation energy", "method": {"name": "r²SCAN+rVV10", "program": "our DFT code"}, "notes": ["A learned potential took the relaxation's first steps, and DFT finished it. No distortion of lower symmetry was looked for, except any that an order of spins or orbitals brings, so the crystal may be unstable against one.", "The values with spin–orbit coupling rest on a further run, with no atom moved. All the others leave it out. In our tests on six compounds, our DFT code and VASP differed by 0.01 eV per atom on average in the coupling's effect on the formation energy.", "The hull is built from a list of measured and predicted phases of these elements, in the same method. Most of those were relaxed by a learned potential and then loosely by DFT, which in a few left the potential's cell as it was.", "A label such as I1 counts that element's sites, in the structure's order.", "The formation energy is relative to bcc Na, α-Ga and solid I₂.", "Our list of phases has no other structure of this formula, so none was compared.", "The gap of a halide in r²SCAN+rVV10 is typically 25 to 35% too narrow, by our tests."], "values": {"formation_energy_eV_per_atom": -0.507, "energy_above_hull_meV_per_atom": 100, "cohesive_energy_eV_per_atom": 2.56, "band_gap_eV": 1.89, "gap_is_direct": true, "least_direct_gap_eV": 1.89, "density_g_per_cm3": 4.55, "volume_Å3_per_atom": 34.17, "magnetic_order": "none", "formation_energy_with_spin_orbit_eV_per_atom": -0.494, "band_gap_with_spin_orbit_eV": 1.84, "least_direct_gap_with_spin_orbit_eV": 1.84, "dimensions_of_bonding": 3, "is_polar": false, "nearest_neighbours_Å": {"Na–I": 3.19, "Ga–I": 3.2}, "neighbours": {"Na": "6 I (4 at 3.19 and 2 at 3.24 Å) [NaI₆ octahedron]", "Ga": "6 I at 3.20 to 3.34 Å [GaI₆ octahedron]", "I1": "2 Na at 3.24 Å and 4 Ga at 3.25 Å", "I2": "1 Na at 3.19 Å and 5 Ga at 3.20 to 3.34 Å"}, "lowest_mixture_of_other_formulas": [{"formula": "NaGaI3", "space_group": "P2_1/m", "share_of_atoms": 0.5, "formation_energy_eV_per_atom": -0.915, "structure_is_by_analogy": true}, {"formula": "GaI2", "space_group": "C2/m", "share_of_atoms": 0.3, "formation_energy_eV_per_atom": -0.499, "structure_is_by_analogy": true}, {"formula": "Ga", "share_of_atoms": 0.2}], "energy_above_that_mixture_meV_per_atom": 100}, "structure": {"cell": {"a": 10.264, "c": 6.487}, "sites": [["Na", "2a", 0, 0, 0], ["Ga", "8h", 0.201, 0.3969, 0], ["I", "2b", 0, 0, 0.5], ["I", "8h", 0.0992, 0.7057, 0]], "relaxed_in": "r²SCAN+rVV10", "before_relaxation": {"source": "a calculated one from the Alexandria database", "space_group": "I4/m", "cell": {"a": 10.459, "c": 6.613}, "sites": [["Na", "2a", 0, 0, 0], ["Ga", "8h", 0.2013, 0.397, 0], ["I", "2b", 0, 0, 0.5], ["I", "8h", 0.0992, 0.7049, 0]]}}, "notes_on_the_results": {"notes": ["Through its 6 I, Na shares edges with 12 Ga, and corners with 2 Na (Na–I–Na 180°) and 4 Ga. Through its 6 I, Ga shares edges with 3 Na and 9 Ga, and corners with 1 Na and 5 Ga (Ga–I–Ga 178 to 180°).", "The GaI₂ in the mixture lies 15 meV per atom below a measured form, which is in space group R3c (COD 1537330).", "No moments survive from a start with parallel spins.", "The band gap is direct, at the zone-boundary point k = (0.5, 0, 0.5). Here k is in the reciprocal axes of the conventional cell."], "on_the_method": {"known_error": "On compounds with a large volume per atom in our tests, it missed measured formation enthalpies by 0.06 eV per atom and volumes by 1.7% on average. Its competing phases and elements may have used any of our builds. Put on one zero, their energies agreed within 0.13 meV per atom in nine of ten, but about one magnetic run in fifty ended in another state."}}, "run_times": {"relaxation_and_ground_state": ["The learned potential PET-MAD, first guess at the structure, which DFT may not use (10 atoms): 12 s on 4 vCPUs (AMD EPYC).", "Our DFT code, r²SCAN+rVV10 single point, 2 runs (10 atoms): 8 s (3×3×3 k-mesh) and 26 s (32 k-points, spin-polarised) on 4 vCPUs (Intel Xeon).", "Our DFT code, r²SCAN+rVV10 relaxation (10 atoms, 32 k-points, 6 steps): 26 s on 4 vCPUs (Intel Xeon).", "Our DFT code, r²SCAN+rVV10 relaxation (10 atoms, 108 k-points, 3 steps): 8 s on 16 vCPUs (Intel Xeon).", "Our DFT code, r²SCAN+rVV10 single point with band energies, 2 runs (10 atoms, 32 k-points, bands at 38 k-points): 19 to 21 s each on 4 vCPUs (Intel Xeon).", "Our DFT code, r²SCAN+rVV10+SOC single point with band energies (10 atoms, 3×3×3 k-mesh, bands at 9 k-points): 10 s on 16 vCPUs (Intel Xeon).", "Together these used 12 vCPU-minutes."]}}